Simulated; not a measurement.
{"formula": "Ag4ClF3", "space_group": "Pmmn", "property": "effective masses", "method": {"name": "r²SCAN without spin–orbit coupling or phonons, as the bare bands' conductivity masses, averaged over each edge's carriers at 300 K", "program": "The DFT code and BoltzTraP2 26.3.1"}, "notes": ["A carrier's mass is the harmonic mean over directions.", "The distance to the next band is the least at one k-point, among the states within 0.1 eV of the edge.", "Coordinates of k are in the reciprocal axes of the conventional cell.", "The remaining notes are on the crystal's structure and ground state.", "r²SCAN puts Cu's and Ag's filled d levels too high, so such a compound's gap is typically 1 to 2 eV too narrow, and can close."], "caution": "Some of these results are doubtful; see the notes after them.", "values": {"electron_mass_mₑ": 0.38, "electron_masses_by_direction_mₑ": {"along b": 0.37, "along a": 0.38, "along c": 0.38}, "electron_density_of_states_mass_mₑ": 0.37, "effective_density_of_conduction_states_at_300_K_per_cm3": 5.7e+18, "conduction_bottom_at": "Γ", "distance_to_the_next_conduction_band_eV": 2.05, "hole_mass_mₑ": 0.86, "hole_masses_by_direction_mₑ": {"along c": 0.77, "along a": 0.84, "along b": 1.0}, "hole_density_of_states_mass_mₑ": 1.3, "effective_density_of_valence_states_at_300_K_per_cm3": 3.9e+19, "valence_top_at": "near k = (0.47, 0, 0.5)", "distance_to_the_next_valence_band_eV": 0.0}, "structure": {"origin_choice": 2, "cell": {"a": 5.092, "b": 9.93, "c": 5.118}, "sites": [["Ag", "2a", 0.25, 0.25, 0.1848], ["Ag", "2b", 0.25, 0.75, 0.2943], ["Ag", "4e", 0.25, 0.5178, 0.7367], ["Cl", "2a", 0.25, 0.25, 0.6859], ["F", "2b", 0.25, 0.75, 0.806], ["F", "4e", 0.25, -0.0002, 0.236]], "relaxed_in": "r²SCAN", "starting_structure": "a calculated one from the Alexandria database"}, "ground_state": {"method": "r²SCAN", "program": "dft", "energy_above_hull_meV_per_atom": 17, "magnetic_order": "none"}, "notes_on_the_results": {"notes": ["The gap of these bands, 0.33 eV, is well under HSE06's with spin–orbit coupling, 1.36, so their edges may be other states than the real ones, or have other shapes."], "on_the_method": {"known_error": "These bands' gap is far from HSE06's, which our tests don't cover, and a light band's mass can then be off by a factor of two or more."}}, "run_times": {"this_property": ["r²SCAN single point with band energies, 6 runs (16 atoms, 100 k-points): from 5 s (bands at 50 k-points) to 35 s (bands at 320 k-points) on 16 vCPUs, summing to 2.0 min.", "BoltzTraP2, band interpolation and Boltzmann transport (16 atoms, 7 bands, 581 irreducible k-points): 16 s on 4 vCPUs (Intel Xeon).", "Together these used 33 vCPU-minutes."]}}